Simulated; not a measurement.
{"formula": "Cu3Au8", "space_group": "C2/m", "property": "Mössbauer parameters", "of": {"nucleus": "197Au"}, "method": {"name": "r²SCAN", "program": "dft", "known_error": "Those of linear gold(I) were 11 to 38% too small, and those of square-planar gold(III) up to 1.9 mm/s off, most of all where the measured one is near zero."}, "notes": ["Spin–orbit coupling is left out, which can move the gradients at and beside Au. In our tests it moved some heavy elements' by next to nothing, and Bi's in Bi₂Se₃ by over half.", "Where the asymmetry is near 1, the signs and Vzz's axis say little."], "caution": "Some of these results are doubtful; see the notes after them.", "structure": {"cell": {"a": 9.19, "b": 3.79, "c": 10.549, "beta": 106.18}, "sites": [["Cu", "2a", 0, 0, 0], ["Cu", "4i", 0.0895, 0, 0.6326], ["Au", "4i", 0.1917, 0, 0.2773], ["Au", "4i", 0.2819, 0, 0.9129], ["Au", "4i", 0.3718, 0, 0.5449], ["Au", "4i", 0.4556, 0, 0.1842]], "relaxed_in": "r²SCAN", "starting_structure": "a calculated one from the Alexandria database"}, "values": {"sites": {"Au1": {"isomer_shift_mm_per_s": null, "quadrupole_splitting_mm_per_s": 0.28, "Vzz_1e21_V_per_m2": 2.35, "asymmetry": 0.93, "Vzz_axis": "at 44° to its shortest bond (to Cu)"}, "Au2": {"isomer_shift_mm_per_s": null, "quadrupole_splitting_mm_per_s": 0.43, "Vzz_1e21_V_per_m2": 3.85, "asymmetry": 0.53, "Vzz_axis": "at 44° to its shortest bond (to Cu)"}, "Au3": {"isomer_shift_mm_per_s": null, "quadrupole_splitting_mm_per_s": 0.49, "Vzz_1e21_V_per_m2": 4.38, "asymmetry": 0.56, "Vzz_axis": "along b"}, "Au4": {"isomer_shift_mm_per_s": null, "quadrupole_splitting_mm_per_s": -0.85, "Vzz_1e21_V_per_m2": -7.05, "asymmetry": 0.93, "Vzz_axis": "at 90° to its shortest bond (to Cu)"}}}, "ground_state": {"method": "r²SCAN", "program": "dft", "energy_above_hull_meV_per_atom": 21, "magnetic_order": "none"}, "notes_on_the_results": {"notes": ["The parameters are for atoms at rest. Velocities are for the γ ray of 77.3 keV. The splitting has the sign of eQVzz, for the ground level's tabulated quadrupole moment Q of +547 mb (Stone, IAEA, INDC(NDS)-0833, 2021). A site's number counts its element's sites in the structure's order.", "At Au1 the isomer shift comes out as +0.26 mm/s.", "At Au1, a coarser mesh of k-points changes the quadrupole splitting by 0.02 mm/s.", "At Au2 the isomer shift comes out as +0.23 mm/s.", "At Au2, a coarser mesh of k-points changes the quadrupole splitting by 0.03 mm/s.", "At Au3 the isomer shift comes out as +0.53 mm/s.", "At Au3, a coarser mesh of k-points changes the quadrupole splitting by 0.05 mm/s.", "At Au4 the isomer shift comes out as +0.22 mm/s.", "At Au4, a coarser mesh of k-points changes the quadrupole splitting by 0.04 mm/s.", "By Löwdin's projections in the DFT code, Au2's d orbitals hold 9.76 electrons, and dxy + dx²−y² − (dxz + dyz)/2 − dz² is −0.01, with z along the axis of Vzz; Au3's d orbitals hold 9.77 electrons, and dxy + dx²−y² − (dxz + dyz)/2 − dz² is −0.01, with z along the axis of Vzz; Au4's d orbitals hold 9.78 electrons, and dxy + dx²−y² − (dxz + dyz)/2 − dz² is +0.01, with z along the axis of Vzz. These counts move charge from anions to cations, so they compare only between sites with like neighbours, and to about 0.03 electron. A positive imbalance makes Vzz more positive, but uneven p orbitals, which aren't counted, often outweigh it.", "The isomer shift is against a source in Pt, from the density at the nucleus by a straight line that is fitted to the measured shifts of 12 sites. It misses those by nearly a fifth of their range, so the shift isn't given as a value."]}, "run_times": {"this_property": ["r²SCAN single point with electric field gradients (11 atoms, 1,080 k-points): 30 s on 16 vCPUs (Intel Xeon).", "r²SCAN single point with electric field gradients on a coarser k-mesh as a check (11 atoms, 540 k-points): 49 s on 4 vCPUs (Intel Xeon).", "r²SCAN single point (11 atoms, 540 k-points): 29 s on 16 vCPUs (AMD EPYC).", "Together these used 19 vCPU-minutes."]}}